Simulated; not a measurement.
{"material": "amorphous SiO₂/largely crystalline HfO₂ with an oxide layer of 75% Ac and 25% Sr", "family": "dipole layers between amorphous silica and largely crystalline hafnia", "design": {"dopant": "Ac", "codopant": "Sr", "share": 25}, "added_cations_1e14_per_cm2": {"Ac": 5.44, "Sr": 1.81}, "method": "Learned potentials made this structure. NEP89 quenched the two films, and PET-MAD relaxed them, and then, with every mass set to 25 u, melted the middle of the stack at 5000 K, held it at 3200 K for 4.5 ps, cooled it to 1400 K in 9 ps and then to 100 K, and relaxed it. r²SCAN at 500 eV (PAW, Γ point, dipole correction) then relaxed it for up to 12 steps, towards 0.12 eV/Å. Atoms tagged 0 stayed where the potentials put them, and those tagged 2 moved as one body. The undoped stacks' and crystalline oxides' values were calculated beforehand in the DFT code, with the same PAW files. A threshold shift is the vacuum step of a blank, which is the same stack with a layer of HfO₂, less this stack's.", "check_against_measurements": "This method missed its check: for six elements, differences between mean shifts were 0.32 V off, where 0.25 was allowed and predicting no change gives 0.44. That supports a large change's direction, and not its size. The other quantities are unchecked. No measured shift was compared for Ac. Measured with Sr alone, in other stacks: the most negative of five caps of unknown dose (Kirsch et al., Applied Physics Letters, 2008), whose shifts were 0.25 to 0.6 V in size (Sivasubramani et al., VLSI Symposium 2007).", "limits": "There is no silicon channel, gate metal or fixed charge, and the layer was put at the interface by hand. The potentials have no explicit long-range electrostatics. PET-MAD's energies favour large dipoles more than r²SCAN's do, so it probably exaggerates differences between layers. The slab's free faces can set its gap. The melt's height is fixed by an assumed volume for each oxide, which the added thickness mostly repeats.", "note": "This is one small glass. Its step scatters from glass to glass by 0.6 to 1.2 V, depending on the layer, so only the mean of many is a prediction. A state's shares are as the DFT code divides it among the atoms, and another division would give other shares.", "zero_of_the_shifts": "The blank only adds HfO₂ to HfO₂, which should shift nothing, yet its vacuum step lies 0.26 ± 0.05 V from that of the stack with no layer, for an unknown cause. So the zero of these shifts is unsure by about that much, and those from the blank were mostly more negative than the measured ones.", "threshold_shift_of_all_cells_V": {"mean": -0.721, "standard_error": 0.079, "cells": 128, "mean_from_the_stack_with_no_layer": -0.456}, "r2SCAN": {"vacuum_step_hafnia_less_silica_eV": -1.183, "slab_gap_eV": 3.672, "highest_filled_state_shares": {"O": 0.95, "Si": 0.01, "Hf": 0.03, "Sr": 0.0, "Ac": 0.01}, "lowest_empty_state_shares": {"O": 0.46, "Si": 0.01, "Hf": 0.44, "Sr": 0.01, "Ac": 0.08}, "threshold_shift_V": 0.233, "largest_force_left_eV_per_angstrom": 1.626, "dopants": {"Ac": {"effective_coordination_number": 5.78, "oxygen_bond_angstrom": 2.532, "share_of_its_oxygens_on_Si": 0.3, "share_of_its_oxygens_on_Hf": 0.67}, "Sr": {"effective_coordination_number": 4.64, "oxygen_bond_angstrom": 2.516, "share_of_its_oxygens_on_Si": 0.56, "share_of_its_oxygens_on_Hf": 0.44}}, "Si_O_Si_bridges": 43, "oxygens_on_one_Si": 10, "O_O_bonds": 0}, "structure_from_the_learned_potentials": {"cell_angstrom": [10.5, 10.5, 30.0], "elements": "O O O O Si O O Si O O O Si O O Si O O Si O O O O O O O O O O Si O Si O Si O O Si O Si O O O O Si O Si O O Si O O Si Si Si O O Si O O O O O Si Si O Si Si O Si Si Si O O O O O O O O O O Hf Hf Hf Hf Hf O Hf O O Hf Hf O O O O O O O O Hf O O O Hf Hf O Hf O O Hf Hf O Hf O O Hf O O O O O O Hf O O Hf Hf Hf O O Hf Hf Hf O Hf O O O O O O O O O O Sr O O O O Ac O O O Ac Sr Ac O O Ac Ac Ac O", "tags": "0100001010110000100011001011011001110111011010101010100011111110001101102121212122212111221212222211221212211112222121111221121121112222111112211111111111111111111", "positions_angstrom": [[1.927, 1.31, 7.789], [6.374, 7.025, 11.711], [3.949, 4.829, 6.018], [0.362, 1.265, 5.668], [1.901, 1.433, 6.156], [4.692, 8.739, 5.534], [3.052, 1.106, 15.367], [2.369, 4.428, 6.148], [7.465, 9.405, 12.918], [0.579, 6.617, 7.592], [9.774, 7.246, 13.431], [0.03, 4.869, 16.02], [9.398, 4.539, 7.369], [5.057, 4.369, 8.219], [8.849, 8.543, 6.214], [2.846, 0.21, 5.642], [9.404, 10.482, 11.521], [0.757, 1.27, 8.906], [10.086, 7.746, 5.493], [2.122, 8.178, 6.013], [10.097, 8.343, 10.03], [6.519, 4.673, 10.562], [7.41, 8.107, 5.581], [7.438, 3.297, 8.594], [3.906, 6.339, 11.414], [5.612, 6.641, 6.828], [4.922, 7.923, 9.667], [1.754, 6.483, 12.9], [5.364, 5.053, 6.788], [0.061, 3.581, 11.993], [2.935, 5.487, 12.349], [6.166, 9.104, 7.652], [8.04, 3.655, 7.117], [2.32, 4.375, 11.269], [0.189, 5.063, 9.715], [8.658, 8.035, 9.374], [9.86, 1.13, 8.101], [0.155, 9.574, 10.885], [5.277, 2.534, 10.014], [0.927, 2.586, 9.806], [2.357, 2.89, 5.595], [7.662, 9.113, 10.115], [7.364, 5.921, 11.114], [6.804, 4.389, 6.307], [0.852, 3.945, 10.684], [1.598, 4.3, 7.604], [4.467, 1.194, 12.12], [5.981, 8.136, 6.344], [6.963, 0.904, 11.301], [1.528, 5.65, 5.393], [5.372, 1.14, 10.8], [9.491, 1.085, 6.514], [6.061, 3.739, 9.33], [8.904, 10.156, 6.062], [3.611, 9.394, 7.84], [0.962, 7.053, 6.075], [3.61, 4.663, 13.546], [0.974, 8.906, 12.083], [8.274, 5.34, 12.356], [1.015, 0.051, 9.952], [8.187, 6.558, 9.854], [7.803, 9.992, 11.478], [4.899, 7.594, 11.264], [8.875, 8.168, 7.788], [4.966, 9.235, 8.731], [0.256, 5.11, 8.107], [4.521, 8.816, 12.185], [8.761, 5.969, 13.817], [3.306, 9.262, 6.24], [0.856, 7.765, 13.238], [5.075, 0.022, 9.687], [8.444, 2.309, 6.294], [2.536, 6.61, 24.545], [2.577, 10.182, 20.879], [2.532, 1.361, 24.547], [3.558, 7.665, 19.992], [6.034, 9.05, 24.603], [9.546, 4.772, 20.883], [4.281, 1.4, 22.593], [5.29, 2.802, 16.667], [9.535, 5.239, 23.073], [4.284, 2.654, 24.177], [0.785, 7.902, 24.175], [7.626, 4.573, 20.109], [7.783, 7.903, 24.175], [3.891, 9.596, 18.025], [4.384, 9.589, 20.003], [0.46, 1.508, 13.994], [7.783, 1.403, 22.592], [0.784, 2.652, 24.176], [0.86, 3.693, 20.761], [2.535, 9.051, 24.607], [7.017, 5.723, 18.6], [0.786, 4.124, 22.787], [0.78, 1.402, 22.591], [2.534, 3.802, 24.605], [9.533, 6.607, 24.545], [7.781, 6.652, 22.59], [2.107, 1.417, 17.795], [0.999, 1.501, 15.928], [6.032, 6.609, 24.545], [9.534, 3.798, 24.598], [1.049, 9.429, 18.813], [2.536, 10.489, 23.078], [1.386, 0.742, 19.507], [6.034, 1.36, 24.547], [6.034, 5.239, 23.074], [2.404, 2.459, 20.497], [1.316, 5.82, 16.02], [8.556, 6.972, 17.691], [8.275, 1.58, 20.359], [7.784, 9.376, 22.787], [6.034, 10.489, 23.077], [9.535, 9.047, 24.598], [6.035, 3.801, 24.602], [7.732, 9.104, 20.299], [4.282, 6.65, 22.588], [4.454, 8.332, 15.376], [4.356, 4.319, 19.372], [8.952, 7.669, 19.565], [6.078, 5.5, 21.0], [4.284, 4.124, 22.788], [4.284, 7.901, 24.175], [7.744, 0.21, 19.026], [6.017, 8.293, 19.291], [7.784, 2.654, 24.176], [5.417, 8.565, 17.073], [4.143, 1.262, 17.127], [4.284, 9.374, 22.788], [2.01, 5.259, 20.825], [4.483, 2.762, 20.518], [4.955, 6.236, 19.414], [9.536, 10.489, 23.075], [0.788, 9.375, 22.789], [2.534, 5.238, 23.075], [7.784, 4.125, 22.786], [4.593, 6.679, 17.462], [10.041, 7.921, 16.811], [7.81, 1.144, 14.693], [9.302, 10.297, 20.993], [6.549, 2.819, 20.722], [9.534, 1.357, 24.548], [0.783, 6.65, 22.591], [4.538, 1.218, 19.275], [5.723, 0.098, 16.499], [5.137, 5.279, 15.464], [7.548, 6.36, 14.76], [10.331, 2.016, 19.95], [7.384, 8.326, 16.735], [1.128, 8.624, 14.569], [5.23, 10.121, 13.92], [9.681, 4.79, 14.534], [0.435, 3.322, 16.267], [9.973, 0.463, 16.517], [8.978, 2.358, 13.047], [2.568, 2.41, 13.005], [1.162, 7.776, 20.47], [6.081, 10.206, 21.019], [9.424, 5.252, 17.147], [9.022, 9.284, 15.07], [1.957, 7.987, 16.657], [7.558, 1.779, 16.939], [8.215, 3.035, 18.931]]}, "structure_after_r2SCAN": {"cell_angstrom": [10.5, 10.5, 30.0], "elements": "O O O O Si O O Si O O O Si O O Si O O Si O O O O O O O O O O Si O Si O Si O O Si O Si O O O O Si O Si O O Si O O Si Si Si O O Si O O O O O Si Si O Si Si O Si Si Si O O O O O O O O O O Hf Hf Hf Hf Hf O Hf O O Hf Hf O O O O O O O O Hf O O O Hf Hf O Hf O O Hf Hf O Hf O O Hf O O O O O O Hf O O Hf Hf Hf O O Hf Hf Hf O Hf O O O O O O O O O O Sr O O O O Ac O O O Ac Sr Ac O O Ac Ac Ac O", "tags": "0100001010110000100011001011011001110111011010101010100011111110001101102121212122212111221212222211221212211112222121111221121121112222111112211111111111111111111", "positions_angstrom": [[1.927, 1.31, 7.789], [6.295, 7.027, 11.612], [3.949, 4.829, 6.018], [0.362, 1.265, 5.668], [1.901, 1.433, 6.156], [4.692, 8.739, 5.534], [2.662, 1.204, 15.33], [2.369, 4.428, 6.148], [7.364, 9.355, 12.797], [0.579, 6.617, 7.592], [9.824, 7.388, 13.059], [-0.137, 4.925, 16.015], [9.398, 4.539, 7.369], [5.057, 4.369, 8.219], [8.849, 8.543, 6.214], [2.846, 0.21, 5.642], [9.351, 10.469, 11.488], [0.757, 1.27, 8.906], [10.086, 7.746, 5.493], [2.122, 8.178, 6.013], [10.072, 8.32, 10.081], [6.544, 4.626, 10.573], [7.41, 8.107, 5.581], [7.438, 3.297, 8.594], [3.9, 6.208, 11.498], [5.612, 6.641, 6.828], [4.814, 7.895, 9.639], [1.765, 6.553, 12.92], [5.364, 5.053, 6.788], [-0.102, 3.448, 11.91], [2.841, 5.435, 12.421], [6.166, 9.104, 7.652], [8.04, 3.655, 7.117], [2.183, 4.393, 11.318], [0.151, 5.047, 9.704], [8.647, 8.05, 9.377], [9.86, 1.13, 8.101], [0.135, 9.592, 10.884], [5.242, 2.53, 9.972], [0.967, 2.603, 9.758], [2.357, 2.89, 5.595], [7.635, 9.154, 10.039], [7.32, 5.937, 11.088], [6.804, 4.389, 6.307], [0.77, 3.919, 10.687], [1.598, 4.3, 7.604], [4.333, 1.248, 12.055], [5.981, 8.136, 6.344], [6.899, 0.93, 11.288], [1.528, 5.65, 5.393], [5.305, 1.156, 10.79], [9.491, 1.085, 6.514], [6.052, 3.729, 9.326], [8.904, 10.156, 6.062], [3.611, 9.394, 7.84], [0.962, 7.053, 6.075], [3.284, 4.548, 13.666], [1.108, 9.059, 12.038], [8.2, 5.446, 12.393], [0.99, 0.055, 9.928], [8.142, 6.571, 9.825], [7.754, 10.016, 11.415], [4.785, 7.535, 11.25], [8.875, 8.168, 7.788], [4.966, 9.235, 8.731], [0.256, 5.11, 8.107], [4.397, 8.733, 12.177], [8.854, 6.226, 13.698], [3.306, 9.262, 6.24], [0.905, 7.881, 13.151], [5.06, 0.007, 9.696], [8.444, 2.309, 6.294], [2.093, 6.726, 24.48], [2.141, 10.332, 20.853], [2.089, 1.477, 24.482], [3.066, 7.796, 19.909], [5.591, 9.166, 24.538], [9.102, 4.952, 20.814], [3.838, 1.517, 22.528], [4.804, 2.83, 16.696], [9.091, 5.355, 23.008], [3.841, 2.77, 24.112], [0.342, 8.019, 24.11], [7.202, 4.71, 19.974], [7.34, 8.019, 24.11], [3.528, 9.678, 17.977], [3.928, 9.708, 19.957], [0.08, 1.36, 13.992], [7.34, 1.519, 22.527], [0.341, 2.769, 24.111], [0.407, 3.866, 20.688], [2.092, 9.167, 24.542], [6.708, 5.918, 18.524], [0.342, 4.24, 22.722], [0.337, 1.518, 22.526], [2.091, 3.918, 24.54], [9.09, 6.723, 24.48], [7.338, 6.769, 22.525], [1.723, 1.632, 17.771], [0.609, 1.509, 15.911], [5.589, 6.726, 24.48], [9.091, 3.915, 24.533], [0.701, 9.637, 18.745], [2.093, 10.605, 23.013], [0.996, 0.929, 19.466], [5.591, 1.477, 24.482], [5.591, 5.356, 23.009], [1.971, 2.644, 20.501], [1.288, 5.66, 16.189], [8.295, 7.098, 17.511], [7.81, 1.713, 20.298], [7.34, 9.492, 22.722], [5.591, 10.606, 23.012], [9.092, 9.163, 24.533], [5.592, 3.917, 24.537], [7.316, 9.226, 20.17], [3.839, 6.767, 22.523], [4.041, 8.524, 15.398], [3.912, 4.45, 19.205], [8.554, 7.871, 19.423], [5.617, 5.576, 20.927], [3.841, 4.24, 22.723], [3.84, 8.018, 24.11], [7.3, 0.344, 18.959], [5.572, 8.392, 19.296], [7.341, 2.77, 24.111], [5.129, 8.662, 17.014], [3.733, 1.294, 17.078], [3.841, 9.49, 22.723], [1.61, 5.388, 20.79], [4.059, 2.921, 20.405], [4.504, 6.412, 19.386], [9.092, 10.605, 23.01], [0.345, 9.492, 22.724], [2.091, 5.355, 23.01], [7.34, 4.242, 22.721], [4.17, 6.825, 17.464], [9.865, 7.999, 16.822], [7.431, 1.083, 14.546], [8.852, 10.4, 20.937], [6.085, 2.945, 20.654], [9.091, 1.473, 24.483], [0.34, 6.766, 22.526], [4.027, 1.301, 19.277], [5.381, 0.166, 16.494], [3.762, 4.803, 15.978], [7.86, 6.87, 14.725], [9.904, 2.149, 19.938], [7.093, 8.461, 16.656], [0.983, 8.659, 14.551], [5.11, 10.169, 13.864], [9.752, 5.067, 14.446], [-0.019, 3.328, 16.137], [9.552, 0.569, 16.586], [8.677, 2.443, 13.038], [2.29, 2.287, 13.037], [0.596, 7.971, 20.391], [5.65, 10.318, 20.957], [9.252, 5.359, 17.11], [8.926, 9.378, 14.896], [1.815, 8.109, 16.721], [7.174, 1.832, 16.823], [7.806, 3.126, 18.897]]}, "run_times": ["melt and quench of 2 cells with the learned potential PET-MAD, 64 runs (163 atoms): 2,123 to 6,211 s each on 4 vCPUs (AMD EPYC, Intel Xeon).", "r²SCAN relaxation, 128 runs (163 atoms): 343 to 2,501 s each on 16 vCPUs (AMD EPYC, Intel Xeon).", "HSE06 single point, 4 runs (163 atoms): 776 to 2,224 s each on 16 vCPUs (AMD EPYC, Intel Xeon)."]}